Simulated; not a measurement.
{"material": "amorphous SiO₂/largely crystalline HfO₂ with an oxide layer of 75% Ti and 25% Pr", "family": "dipole layers between amorphous silica and largely crystalline hafnia", "design": {"dopant": "Ti", "codopant": "Pr", "share": 25}, "added_cations_1e14_per_cm2": {"Pr": 1.81, "Ti": 5.44}, "method": "Learned potentials made this structure. NEP89 quenched the two films, and PET-MAD relaxed them, and then, with every mass set to 25 u, melted the middle of the stack at 5000 K, held it at 3200 K for 4.5 ps, cooled it to 1400 K in 9 ps and then to 100 K, and relaxed it. r²SCAN in our DFT code at 500 eV (PAW, Γ point, dipole correction) then relaxed it for up to 12 steps, towards 0.12 eV/Å. Atoms tagged 0 stayed where the potentials put them, and those tagged 2 moved as one body. The undoped stacks' and crystalline oxides' values were calculated beforehand in our DFT code, with the same PAW files. A threshold shift is the vacuum step of a blank, which is the same stack with a layer of HfO₂, less this stack's. The learned potential is poor for open 4f shells, so it melted La in place of Pr, and only the DFT relaxation tells the two apart. There Pr is trivalent, with its 4f electrons held in the core, so their levels are left out of the gap.", "check_against_measurements": "This method missed its check: for six elements, differences between mean shifts were 0.32 V off, where 0.25 was allowed and predicting no change gives 0.44. That supports a large change's direction, and not its size. The other quantities are unchecked. No measured shift was compared for Pr. Measured with Ti alone, in other stacks: about +0.25 V for 1 nm of its oxide (Maeng et al., Applied Physics Letters 96, 082905, 2010).", "limits": "There is no silicon channel, gate metal or fixed charge, and the layer was put at the interface by hand. The potentials have no explicit long-range electrostatics. PET-MAD's energies favour large dipoles more than r²SCAN's do, so it probably exaggerates differences between layers. The slab's free faces can set its gap. The melt's height is fixed by an assumed volume for each oxide, which the added thickness mostly repeats.", "note": "This is one small glass. Its step scatters from glass to glass by 0.6 to 1.2 V, depending on the layer, so only the mean of many is a prediction. A state's shares are as our DFT code divides it among the atoms, and another division would give other shares.", "caution": "Some of these results are doubtful; see the notes after them.", "zero_of_the_shifts": "The blank only adds HfO₂ to HfO₂, which should shift nothing, yet its vacuum step lies 0.26 ± 0.05 V from that of the stack with no layer, for an unknown cause. So the zero of these shifts is unsure by about that much, and those from the blank were mostly more negative than the measured ones. This layer's mean shift is negative from the blank and positive from the stack with no layer, so the calculation doesn't show which way it moves a threshold.", "threshold_shift_of_all_cells_V": {"mean": -0.144, "standard_error": 0.068, "cells": 127, "mean_from_the_stack_with_no_layer": 0.122}, "r2SCAN": {"vacuum_step_hafnia_less_silica_eV": -1.162, "slab_gap_eV": 2.652, "highest_filled_state_shares": {"O": 0.95, "Si": 0.02, "Hf": 0.01, "Pr": 0.01, "Ti": 0.0}, "lowest_empty_state_shares": {"O": 0.21, "Si": 0.01, "Hf": 0.01, "Pr": 0.0, "Ti": 0.77}, "threshold_shift_V": -0.104, "largest_force_left_eV_per_angstrom": 0.432, "dopants": {"Pr": {"effective_coordination_number": 5.53, "oxygen_bond_angstrom": 2.431, "share_of_its_oxygens_on_Si": 0.23, "share_of_its_oxygens_on_Hf": 0.62}, "Ti": {"effective_coordination_number": 4.43, "oxygen_bond_angstrom": 1.877, "share_of_its_oxygens_on_Si": 0.42, "share_of_its_oxygens_on_Hf": 0.5}}, "Si_O_Si_bridges": 41, "oxygens_on_one_Si": 14, "O_O_bonds": 0}, "structure_from_the_learned_potentials": {"cell_angstrom": [10.5, 10.5, 29.0], "elements": "O O Si O O O O O O Si Si O Si Si Si O O O Si O O O Si O O O Si Si O O Si O O O Si O Si O O Si O O O O O Si O Si O Si Si O O Si Si Si O O O O O Si O O O O Si Si O O O O Hf O O Hf Hf O O Hf O O O Hf O O O O O O O O O Hf O O O Hf Hf O O Hf O Hf O O Hf O Hf O Hf O O O Hf O Hf Hf O O O O O Hf Hf O Hf Hf Hf Hf O O O O O O Hf O O O O Hf O O O O O O Pr Ti O Pr O O O Ti O O Ti Ti O Ti O O O O Ti", "tags": "01111011100000101111101111100001011011100010001001100011011011101101010121122121111122211211222211222111122221212111122222112112111111221122222211111111111111111111111", "positions_angstrom": [[4.499, 5.243, 8.038], [2.085, 2.31, 9.393], [4.978, 5.551, 12.452], [2.603, 1.019, 13.264], [3.5, 5.926, 12.998], [5.368, 9.921, 7.868], [6.01, 6.786, 12.788], [9.703, 1.203, 11.559], [9.492, 7.848, 9.831], [0.792, 3.009, 8.689], [7.914, 2.068, 6.414], [8.447, 5.785, 8.548], [2.76, 0.124, 5.674], [0.438, 2.083, 5.904], [8.338, 6.711, 9.854], [2.792, 8.955, 5.26], [4.048, 2.372, 11.194], [7.094, 7.638, 10.502], [0.044, 8.277, 10.989], [1.303, 8.69, 10.087], [10.18, 9.342, 12.216], [0.823, 3.657, 5.519], [2.85, 8.49, 10.48], [7.869, 10.074, 13.176], [4.849, 0.11, 12.241], [9.486, 3.575, 12.471], [2.348, 2.03, 14.517], [3.788, 9.513, 8.061], [1.086, 4.467, 7.97], [6.609, 2.054, 5.409], [2.963, 7.455, 6.091], [3.452, 7.046, 10.047], [4.731, 3.863, 5.784], [5.164, 5.317, 10.824], [4.031, 5.566, 9.648], [4.02, 1.155, 5.255], [2.669, 3.03, 10.698], [0.355, 6.923, 11.819], [2.906, 8.959, 12.028], [8.201, 5.135, 7.09], [9.337, 1.757, 5.661], [6.716, 5.608, 6.522], [1.925, 5.535, 16.015], [8.079, 3.522, 7.118], [2.84, 0.066, 7.293], [6.01, 0.874, 8.284], [8.272, 5.729, 11.187], [5.057, 2.26, 5.942], [9.622, 5.495, 6.32], [10.28, 2.719, 11.384], [5.343, 1.377, 11.328], [3.342, 8.028, 7.568], [1.396, 0.926, 5.214], [5.08, 5.308, 6.509], [2.099, 8.786, 15.037], [7.406, 6.906, 11.97], [7.493, 1.018, 7.605], [5.388, 1.628, 14.966], [2.886, 4.547, 10.168], [1.676, 6.366, 6.108], [5.966, 1.034, 9.884], [9.301, 0.177, 12.775], [10.123, 3.127, 9.805], [4.261, 6.503, 5.711], [3.632, 9.622, 9.654], [8.43, 7.379, 13.143], [0.707, 5.04, 6.458], [3.481, 10.152, 12.958], [0.707, 1.94, 7.486], [6.508, 2.068, 12.196], [5.08, 1.998, 7.554], [9.623, 1.072, 14.172], [9.178, 4.694, 22.247], [2.191, 2.124, 19.309], [4.611, 2.151, 17.714], [3.926, 2.107, 23.353], [7.426, 2.108, 23.355], [5.696, 9.72, 16.395], [5.675, 6.056, 23.728], [2.335, 8.88, 18.383], [2.204, 10.216, 20.11], [2.058, 7.443, 19.719], [0.518, 9.998, 18.062], [9.124, 8.919, 18.412], [0.422, 8.83, 21.971], [9.179, 3.251, 23.777], [3.926, 8.829, 21.968], [9.629, 7.157, 15.362], [5.562, 10.19, 20.096], [3.93, 6.108, 21.769], [5.794, 7.442, 19.924], [9.535, 4.447, 16.188], [7.42, 8.828, 21.97], [9.171, 9.942, 22.254], [7.424, 6.109, 21.769], [9.172, 0.808, 23.727], [2.206, 5.004, 20.128], [0.443, 6.165, 19.672], [5.674, 9.946, 22.258], [7.43, 3.579, 21.961], [2.175, 3.249, 23.771], [0.453, 1.004, 19.532], [2.934, 1.383, 15.892], [5.82, 3.691, 18.545], [9.174, 4.912, 20.042], [0.426, 6.11, 21.768], [5.679, 4.696, 22.246], [5.675, 0.811, 23.734], [0.423, 7.353, 23.358], [7.452, 10.169, 18.408], [3.924, 7.354, 23.357], [0.378, 5.183, 13.951], [9.17, 8.497, 23.782], [5.699, 4.948, 20.144], [9.11, 3.649, 18.259], [4.066, 7.716, 18.244], [7.477, 6.375, 19.63], [0.424, 2.106, 23.351], [2.174, 6.054, 23.724], [3.928, 3.578, 21.959], [2.174, 0.807, 23.724], [0.422, 0.859, 21.768], [10.383, 1.911, 17.492], [7.504, 1.154, 19.687], [7.421, 7.353, 23.358], [4.155, 4.825, 18.1], [9.655, 3.324, 14.41], [2.174, 9.941, 22.252], [3.927, 6.222, 19.629], [3.96, 1.091, 19.672], [1.031, 10.008, 15.115], [9.308, 2.253, 19.799], [9.174, 7.505, 19.901], [9.289, 10.209, 20.077], [3.932, 0.859, 21.77], [2.174, 8.497, 23.78], [5.733, 8.906, 18.456], [3.871, 10.276, 18.095], [7.422, 0.859, 21.771], [0.426, 3.579, 21.957], [5.671, 8.5, 23.786], [2.178, 4.693, 22.246], [9.175, 6.056, 23.726], [5.677, 3.253, 23.772], [9.044, 9.886, 16.336], [0.43, 4.782, 18.141], [7.741, 3.126, 14.745], [5.691, 2.256, 19.994], [7.474, 8.818, 14.995], [6.273, 2.774, 13.846], [1.533, 7.531, 14.14], [2.34, 3.483, 17.44], [7.434, 2.443, 18.063], [3.511, 9.405, 14.413], [5.494, 4.328, 13.358], [2.247, 5.322, 14.222], [0.032, 7.26, 17.842], [1.399, 2.961, 11.746], [10.372, 0.55, 16.044], [0.091, 6.001, 16.46], [7.435, 7.739, 17.909], [4.661, 0.78, 16.399], [0.864, 2.396, 15.104], [2.306, 8.284, 16.504], [7.433, 4.942, 18.156], [2.876, 3.577, 14.297], [10.298, 6.948, 13.561]]}, "structure_after_r2SCAN": {"cell_angstrom": [10.5, 10.5, 29.0], "elements": "O O Si O O O O O O Si Si O Si Si Si O O O Si O O O Si O O O Si Si O O Si O O O Si O Si O O Si O O O O O Si O Si O Si Si O O Si Si Si O O O O O Si O O O O Si Si O O O O Hf O O Hf Hf O O Hf O O O Hf O O O O O O O O O Hf O O O Hf Hf O O Hf O Hf O O Hf O Hf O Hf O O O Hf O Hf Hf O O O O O Hf Hf O Hf Hf Hf Hf O O O O O O Hf O O O O Hf O O O O O O Pr Ti O Pr O O O Ti O O Ti Ti O Ti O O O O Ti", "tags": "01111011100000101111101111100001011011100010001001100011011011101101010121122121111122211211222211222111122221212111122222112112111111221122222211111111111111111111111", "positions_angstrom": [[4.499, 5.243, 8.038], [2.142, 2.334, 9.332], [5.352, 5.15, 12.458], [2.963, 0.636, 13.405], [3.846, 5.424, 12.999], [5.368, 9.921, 7.868], [6.335, 6.387, 12.862], [9.74, 1.08, 11.247], [9.734, 7.589, 9.813], [0.792, 3.009, 8.689], [7.914, 2.068, 6.414], [8.447, 5.785, 8.548], [2.76, 0.124, 5.674], [0.438, 2.083, 5.904], [8.506, 6.564, 9.934], [2.792, 8.955, 5.26], [4.121, 2.19, 11.223], [7.397, 7.513, 10.745], [0.314, 8.002, 10.931], [1.59, 8.155, 9.978], [10.491, 9.249, 11.914], [0.823, 3.657, 5.519], [3.109, 8.284, 10.454], [8.24, 9.87, 13.102], [5.057, -0.156, 12.106], [9.673, 3.339, 12.589], [2.786, 1.511, 14.742], [3.788, 9.513, 8.061], [1.086, 4.467, 7.97], [6.609, 2.054, 5.409], [2.963, 7.455, 6.091], [3.941, 6.948, 10.101], [4.731, 3.863, 5.784], [5.439, 4.985, 10.811], [4.259, 5.404, 9.705], [4.02, 1.155, 5.255], [2.771, 2.913, 10.688], [0.579, 6.736, 11.928], [3.048, 8.728, 12.005], [8.201, 5.135, 7.09], [9.337, 1.757, 5.661], [6.716, 5.608, 6.522], [2.508, 5.089, 16.107], [8.079, 3.522, 7.118], [2.84, 0.066, 7.293], [6.01, 0.874, 8.284], [8.532, 5.512, 11.213], [5.057, 2.26, 5.942], [9.622, 5.495, 6.32], [10.377, 2.585, 11.358], [5.444, 1.22, 11.327], [3.342, 8.028, 7.568], [1.396, 0.926, 5.214], [5.08, 5.308, 6.509], [2.668, 8.284, 15.021], [7.748, 6.653, 12.131], [7.493, 1.018, 7.605], [5.735, 1.204, 14.908], [3.057, 4.464, 10.262], [1.676, 6.366, 6.108], [6.035, 1.01, 9.859], [9.595, 0.01, 12.492], [10.186, 3.188, 9.843], [4.261, 6.503, 5.711], [3.66, 9.574, 9.66], [8.797, 7.042, 13.318], [0.707, 5.04, 6.458], [3.795, 9.809, 12.937], [0.707, 1.94, 7.486], [6.683, 1.807, 12.174], [5.08, 1.998, 7.554], [10.182, 0.858, 13.746], [10.03, 4.192, 22.305], [3.077, 1.672, 19.481], [5.398, 1.694, 17.697], [4.778, 1.605, 23.41], [8.278, 1.606, 23.412], [6.466, 9.362, 16.417], [6.527, 5.554, 23.785], [3.208, 8.381, 18.39], [3.035, 9.704, 20.152], [2.884, 6.956, 19.728], [1.402, 9.578, 18.057], [9.932, 8.418, 18.492], [1.274, 8.328, 22.029], [10.031, 2.75, 23.834], [4.778, 8.328, 22.026], [10.171, 6.679, 15.449], [6.386, 9.696, 20.161], [4.782, 5.606, 21.826], [6.6, 6.967, 19.973], [10.211, 3.858, 16.31], [8.272, 8.326, 22.027], [10.022, 9.44, 22.312], [8.276, 5.608, 21.826], [10.023, 0.306, 23.784], [3.04, 4.514, 20.149], [1.252, 5.729, 19.731], [6.526, 9.444, 22.315], [8.282, 3.077, 22.018], [3.027, 2.747, 23.828], [1.31, 0.564, 19.684], [3.417, 0.834, 16.106], [6.643, 3.214, 18.57], [10.004, 4.435, 20.136], [1.278, 5.608, 21.825], [6.53, 4.194, 22.303], [6.527, 0.309, 23.791], [1.275, 6.851, 23.415], [8.265, 9.674, 18.517], [4.776, 6.852, 23.415], [0.894, 4.659, 14.018], [10.022, 7.996, 23.839], [6.528, 4.456, 20.19], [9.94, 3.149, 18.424], [4.899, 7.229, 18.255], [8.287, 5.888, 19.705], [1.276, 1.604, 23.409], [3.026, 5.552, 23.781], [4.78, 3.076, 22.016], [3.026, 0.305, 23.782], [1.274, 0.357, 21.825], [11.378, 1.566, 17.858], [8.312, 0.679, 19.765], [8.273, 6.852, 23.416], [4.98, 4.359, 18.146], [10.066, 2.744, 14.433], [3.026, 9.439, 22.31], [4.754, 5.734, 19.674], [4.789, 0.608, 19.749], [1.56, 9.47, 15.13], [10.083, 1.757, 19.988], [9.998, 7.023, 19.991], [10.192, 9.699, 20.11], [4.784, 0.357, 21.828], [3.026, 7.995, 23.838], [6.566, 8.436, 18.516], [4.698, 9.804, 18.154], [8.274, 0.358, 21.828], [1.278, 3.077, 22.014], [6.523, 7.998, 23.844], [3.03, 4.191, 22.303], [10.026, 5.554, 23.783], [6.529, 2.752, 23.83], [9.827, 9.702, 16.526], [1.18, 4.359, 18.216], [8.152, 2.653, 14.839], [6.502, 1.778, 20.02], [8.283, 8.716, 15.036], [6.672, 2.399, 13.873], [2.006, 7.009, 14.211], [3.086, 3.069, 17.608], [8.28, 1.951, 18.143], [4.015, 8.934, 14.3], [5.877, 3.961, 13.425], [2.728, 4.805, 14.312], [0.783, 6.813, 17.867], [1.512, 2.741, 11.735], [11.384, 0.054, 16.473], [0.685, 5.468, 16.521], [8.266, 7.274, 18.004], [5.289, 0.324, 16.434], [1.284, 1.757, 15.345], [3.083, 7.877, 16.486], [8.252, 4.466, 18.242], [3.306, 3.052, 14.542], [10.75, 6.402, 13.666]]}, "notes_on_the_results": {"known_limit": "Where our DFT code holds a lanthanide's 4f shell in the core, it uses pslibrary's PAW files with an added f projector. That projector was set by agreement with VASP, so a repeat in VASP isn't wholly independent. "}, "run_times": ["melt and quench of 2 cells with the learned potential PET-MAD, 64 runs (167 atoms): 2,218 to 6,392 s each on 4 vCPUs (AMD EPYC, Intel Xeon).", "r²SCAN relaxation in our DFT code, 128 runs (167 atoms): 130 to 1,013 s each on 16 vCPUs (AMD EPYC, Intel Xeon).", "HSE06 single point in our DFT code, 4 runs (167 atoms): 500 to 757 s each on 16 vCPUs (AMD EPYC)."]}